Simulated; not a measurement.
{"formula": "Y3V2N6", "space_group": "I4/mmm", "property": "electric field gradients and quadrupole couplings", "method": {"name": "r²SCAN", "program": "dft", "known_error": "In our tests on 74 crystals, 83 quadrupole couplings of various elements lay typically 10% from the measured ones, and within 25% four times in five, though small ones can be far off."}, "notes": ["The gradients are for atoms at rest. Vzz is the tensor's principal value of largest size. A coupling is the size of eQVzz/h, for the isotope's tabulated quadrupole moment Q (Stone, IAEA, INDC(NDS)-0833, 2021). A site's number counts its element's sites in the structure's order."], "caution": "Some of these results are doubtful; see the notes after them.", "structure": {"cell": {"a": 3.788, "c": 18.703}, "sites": [["Y", "2a", 0, 0, 0], ["Y", "4e", 0, 0, 0.1768], ["V", "4e", 0, 0, 0.3965], ["N", "4e", 0, 0, 0.3011], ["N", "8g", 0, 0.5, 0.085]], "relaxed_in": "r²SCAN", "starting_structure": "a calculated one from the Open Quantum Materials Database"}, "values": {"sites": {"Y1": {"Vzz_1e21_V_per_m2": -1.92, "asymmetry": 0.0}, "Y2": {"Vzz_1e21_V_per_m2": -8.5, "asymmetry": 0.0}, "V": {"Vzz_1e21_V_per_m2": 6.5, "asymmetry": 0.0, "Vzz_axis": "along c (towards a neighbouring N)", "isotope": "51V", "quadrupole_coupling_size_MHz": 8.17, "highest_NQR_line_MHz": 1.75}, "N1": {"Vzz_1e21_V_per_m2": -2.52, "asymmetry": 0.0, "isotope": "14N", "quadrupole_coupling_size_MHz": 1.24, "highest_NQR_line_MHz": 0.933}, "N2": {"Vzz_1e21_V_per_m2": -1.65, "asymmetry": 0.84, "isotope": "14N", "quadrupole_coupling_size_MHz": 0.813, "highest_NQR_line_MHz": 0.78}}}, "ground_state": {"method": "r²SCAN", "program": "dft", "energy_above_hull_meV_per_atom": 0, "magnetic_order": "none"}, "notes_on_the_results": {"notes": ["By Löwdin's projections, V's d orbitals hold 3.54 electrons, and dxy + dx²−y² − (dxz + dyz)/2 − dz² is +0.01, with z along the axis of Vzz. These counts move charge from anions to cations, so they compare only between sites with like neighbours, and to about 0.03 electron. A positive imbalance makes Vzz more positive, but uneven p orbitals, which aren't counted, often outweigh it.", "At Y1, Y2, N1 and N2, a coarser mesh of k-points may change the gradient by up to a quarter, or by 0.04 × 10²¹ V/m² where it is small.", "Where the asymmetry is near 1, Vzz's sign and axis say little."]}, "run_times": {"this_property": ["r²SCAN single point with electric field gradients (11 atoms, 1,600 k-points): 9 s on 16 vCPUs (AMD EPYC).", "r²SCAN single point with electric field gradients (11 atoms, 675 k-points): 13 s on 4 vCPUs (AMD EPYC).", "r²SCAN single point (11 atoms, 675 k-points): 16 s on 4 vCPUs (AMD EPYC).", "Together these used 4.3 vCPU-minutes."]}}